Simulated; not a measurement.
{"material": "P-3m1 Mg(OH)₂(0001) on Fm-3m ZrN(100)", "what": "A dielectric film's permittivity, and the inverse capacitance of its ideal interface, calculated in r²SCAN+rVV10", "check_against_measurements": "The interface capacitance from this method failed its check against measurements, so it is only an ideal, abrupt interface's and shouldn't be taken for a real device's. On six measured capacitors it did worse than guessing, being about 60 m²/F too low for two of amorphous Al₂O₃, for which sapphire stood in, and from 7 too low to 9 too high for the others. The permittivities were far better than guessing, but also missed the bars that were set beforehand: the static one through a few crystals with soft modes, and the electronic one narrowly.", "cell": {"method": "Both lattices are from r²SCAN+rVV10 in VASP, and the electrode is strained to fit the film. This is the pair's smallest fit, whose faces needn't be those that would grow. The learned potential PET-MAD, with D3's dispersion, relaxed 32 placings and chose the endings and how the two lie. r²SCAN+rVV10 in our DFT code then relaxed the stack to 0.01 eV/Å, within any symmetry that it nearly had, and with the electrode's last 3 Å held where that potential left it. The DFT runs have no spin. It wasn't searched for unstable modes, and nothing tests whether the two would react.", "film": {"bulk_lattice_lengths_A": [3.12, 3.12, 4.574], "atoms": 150, "thickness_between_outer_atoms_A": 22.4, "plane_at_the_interface_before_relaxing": "6 H"}, "electrode": {"bulk_lattice_lengths_A": [4.58, 4.58, 4.58], "atoms": 50, "thickness_between_outer_atoms_A": 9.4, "plane_at_the_interface_before_relaxing": "5 Zr and 5 N", "strain_in_the_plane": "+0.1% and −3.7%"}, "shortest_distance_across": "1.82 Å, from the electrode's N to the film's H"}, "with_frozen_ions": {"method": "r²SCAN+rVV10, with electrons and then holes drawn in by a charged sheet over the film. The ions are frozen.", "program": "our DFT code", "no_value": "The gate changed the filling of the film's own levels by more than our limit, which is 2% of the added carriers, with both electrons and holes. That says nothing of a real stack's leakage, since this functional's gaps are too narrow and the levels may belong to the film's cut faces."}, "bulk_crystal": {"method": "The dielectric response of the film's bulk crystal in r²SCAN+rVV10, along the film's normal, at 0 K and in a fixed cell", "program": "our DFT code", "known_error": "Against measurements, the electronic value was 5% too high on average (41 crystals). The static one was a median of 5% off (43), but up to 60% too high where a mode is soft, and over three times too high in rutile.", "pressure_at_this_lattice_GPa": 1.1, "static_permittivity": 4.1, "electronic_permittivity": 2.56}, "structure": {"about": "As relaxed above. The first 150 atoms are the film's.", "cell_in_the_plane_A": [[3.12, 0.0], [0.0, 16.211]], "symbols": "H O Mg O H H O Mg O H H O Mg O H H O Mg O H H O Mg O H H O Mg O H H O Mg O H H O Mg O H H O Mg O H H O Mg O H H O Mg O H H O Mg O H H O Mg O H H O Mg O H H O Mg O H H O Mg O H H O Mg O H H O Mg O H H O Mg O H H O Mg O H H O Mg O H H O Mg O H H O Mg O H H O Mg O H H O Mg O H H O Mg O H H O Mg O H H O Mg O H H O Mg O H H O Mg O H Zr N Zr N Zr N Zr N Zr N Zr N Zr N Zr N Zr N Zr N Zr N Zr N Zr N Zr N Zr N Zr N Zr N Zr N Zr N Zr N Zr N Zr N Zr N Zr N Zr N", "positions_A": "1.51 0.94 39.46; 1.51 0.94 38.51; -0.05 16.25 37.48; -0.05 1.84 36.43; -0.05 1.84 35.47; 1.51 0.94 34.85; 1.51 0.94 33.89; -0.05 0.04 32.85; -0.05 1.84 31.81; -0.05 1.84 30.85; 1.51 0.94 30.23; 1.51 0.94 29.27; -0.05 0.04 28.23; -0.05 1.84 27.19; -0.05 1.83 26.22; 1.52 0.94 25.61; 1.51 0.94 24.64; -0.05 0.03 23.61; -0.05 1.83 22.55; 3.08 1.78 21.59; 1.53 0.95 20.95; 1.52 0.96 19.99; -0.04 16.22 18.97; 3.00 1.81 17.85; 0.27 2.23 17.04; -0.05 3.64 39.46; -0.05 3.64 38.51; 1.51 2.74 37.48; 1.51 4.54 36.43; 1.51 4.54 35.47; 3.07 3.64 34.85; 3.07 3.64 33.89; 1.51 2.74 32.85; 1.51 4.54 31.81; 1.51 4.54 30.85; 3.07 3.64 30.23; 3.07 3.64 29.27; 1.51 2.74 28.23; 1.51 4.54 27.18; 1.51 4.53 26.22; 3.07 3.63 25.60; 3.07 3.63 24.64; 1.51 2.73 23.60; 1.51 4.54 22.56; 1.51 4.54 21.60; -0.05 3.57 20.94; -0.05 3.64 19.98; 1.50 2.73 18.93; 1.62 4.57 17.88; 1.18 5.06 17.16; 1.51 6.34 39.46; 1.51 6.34 38.51; -0.05 5.44 37.48; -0.05 7.24 36.43; -0.05 7.24 35.47; 1.51 6.34 34.85; 1.51 6.34 33.89; -0.05 5.44 32.85; -0.05 7.24 31.81; -0.05 7.24 30.85; 1.51 6.34 30.23; 1.51 6.34 29.27; -0.05 5.44 28.23; -0.05 7.24 27.19; -0.05 7.24 26.23; 1.51 6.33 25.61; 1.51 6.33 24.65; -0.05 5.43 23.61; -0.05 7.24 22.57; 3.08 7.28 21.61; 1.52 6.38 21.03; 1.51 6.35 20.07; 3.06 5.46 19.09; 3.08 7.22 17.92; 0.34 6.79 17.12; -0.05 9.04 39.46; -0.05 9.04 38.51; 1.51 8.14 37.48; 1.51 9.94 36.43; 1.51 9.94 35.47; -0.05 9.04 34.85; -0.05 9.04 33.89; 1.51 8.14 32.85; 1.51 9.94 31.81; 1.51 9.94 30.85; -0.05 9.04 30.23; -0.05 9.04 29.27; 1.51 8.14 28.23; 1.51 9.94 27.19; 1.51 9.95 26.23; -0.05 9.04 25.62; -0.05 9.04 24.66; 1.51 8.14 23.62; 1.51 9.94 22.58; 1.50 9.96 21.62; 3.05 9.05 20.98; 3.07 9.02 20.02; 1.52 8.15 18.99; 1.53 9.95 17.92; 1.15 9.60 17.08; 1.51 11.74 39.46; 1.51 11.74 38.51; -0.05 10.84 37.48; -0.05 12.64 36.43; -0.05 12.64 35.47; 1.51 11.74 34.85; 1.51 11.74 33.89; -0.05 10.84 32.85; -0.05 12.64 31.81; -0.05 12.64 30.85; 1.51 11.74 30.23; 1.51 11.74 29.27; -0.05 10.84 28.24; -0.05 12.64 27.19; -0.04 12.65 26.23; 1.52 11.74 25.62; 1.52 11.74 24.66; -0.05 10.84 23.62; -0.05 12.64 22.58; -0.02 12.65 21.62; 1.56 11.72 21.03; 1.53 11.71 20.07; -0.04 10.85 19.00; 3.07 12.64 18.01; 0.27 12.54 17.10; -0.05 14.45 39.46; -0.05 14.45 38.51; 1.51 13.54 37.48; 1.51 15.35 36.43; 1.51 15.35 35.47; -0.05 14.45 34.85; -0.05 14.45 33.89; 1.51 13.54 32.85; 1.51 15.35 31.81; 1.51 15.35 30.85; -0.05 14.45 30.23; -0.05 14.45 29.27; 1.51 13.54 28.23; 1.51 15.35 27.19; 1.51 15.35 26.23; -0.05 14.45 25.62; -0.05 14.45 24.66; 1.51 13.54 23.62; 1.51 15.35 22.57; 1.49 15.33 21.61; 3.04 14.46 21.04; 3.07 14.45 20.08; 1.51 13.53 19.02; 1.54 15.31 17.98; 1.22 15.46 17.07; 2.30 7.56 6.22; 0.74 5.94 6.00; 0.73 5.94 8.42; 2.30 7.56 8.39; 2.29 7.55 10.69; 0.73 5.93 10.72; 0.73 5.93 13.04; 2.29 7.56 12.98; 2.30 7.57 15.20; 0.74 5.94 15.42; 2.30 4.32 6.22; 0.74 2.70 6.00; 0.73 2.69 8.42; 2.30 4.31 8.39; 2.29 4.32 10.69; 0.73 2.69 10.71; 0.73 2.69 13.01; 2.29 4.31 12.99; 2.29 4.30 15.23; 0.74 2.69 15.33; 2.30 1.07 6.22; 0.74 15.66 6.00; 0.73 15.66 8.42; 2.30 1.07 8.39; 2.29 1.07 10.69; 0.73 15.66 10.71; 0.74 15.66 13.00; 2.29 1.07 12.99; 2.30 1.07 15.22; 0.73 15.66 15.33; 2.30 14.04 6.22; 0.74 12.42 6.00; 0.73 12.42 8.42; 2.30 14.04 8.39; 2.29 14.04 10.68; 0.73 12.42 10.70; 0.73 12.42 13.00; 2.29 14.04 12.98; 2.30 14.04 15.20; 0.74 12.42 15.33; 2.30 10.80 6.22; 0.74 9.18 6.00; 0.73 9.18 8.42; 2.30 10.80 8.39; 2.29 10.80 10.68; 0.73 9.18 10.71; 0.73 9.18 13.00; 2.29 10.80 12.98; 2.28 10.80 15.21; 0.73 9.18 15.33"}, "run_times": ["structure search with the learned potential PET-MAD and D3 (200 atoms): 595 s on 16 vCPUs (AMD EPYC).", "r²SCAN+rVV10 relaxation of the stack in our DFT code (200 atoms): 406 s on 32 vCPUs (AMD EPYC).", "r²SCAN+rVV10 gating of the stack with frozen ions in our DFT code, 2 runs (200 atoms): 946 to 949 s each on 16 vCPUs (AMD EPYC).", "r²SCAN+rVV10 dielectric response of the bulk crystal in our DFT code (5 atoms): 28 s on 16 vCPUs (AMD EPYC)."]}